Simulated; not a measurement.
{"film": "amorphous InGaZnO₄ of low density (4.75 g/cm³)", "defect": "one added O", "method": "Plane-wave PAW DFT in our DFT code, at the one k-point (¼, ¼, ¼) and at the film's own fixed lattice. r²SCAN found the structures, with the middle of a smooth cutoff at 330 eV in the searches and then at 540 eV. HSE06, DD-PBE0 and HISS are single points at those structures, at 510 eV. DD-PBE0 has 1/ε∞ = 0.337 of exact exchange, by the film's calculated ε∞, and HISS is a double range-separated hybrid. An even number of electrons was relaxed without spin, and then tested for a lower magnetic state in r²SCAN, but in the hybrids only at a peroxide's saddles with a narrow gap. \"HSE06, relaxed\" is no single point, but has each structure converged again in HSE06. At each charge DFT relaxed starting structures about the site. Where a first round of those gave a form of the wanted sort, with an even number of electrons, a learned potential proposed more. The lowest form of that sort was taken, which needn't be the lowest in the cell. Where hops were searched, it then settled, step by step, into any lower minimum that it reaches with its charge kept, either over less than 0.2 eV or, if that minimum is no hop away, by a way no higher than its lowest hop. The film wasn't annealed about it. At −2 the added O is an oxide ion like the rest, and is taken to be the one that is left over when all O are matched to the perfect film's sites by the least movement. At 0 two O are bonded, as a peroxide. The first starts lay within about 3.5 Å of the chosen O, and were followed wherever they relaxed to. The charge −1, which has one hole within 4.2 Å of the added O, was searched from their forms. A single hole counts as trapped if two atoms have at least 0.45 of its spin in r²SCAN, by Hirshfeld's moments. r²SCAN tends to spread a hole, and to distort the film too little about it. It may find none where a hybrid would, and the hybrids' single points may bind one too weakly. That, or a missed form, would make the correlation energy U too low. So a hole was also relaxed in HSE06 directly, with the metals pushed back from one O near the defect, and the spin set there. It began from r²SCAN's lowest minimum, or from the form with no hole, and r²SCAN's starts may include its result. In \"HSE06, relaxed\", levels and comparisons between sites take the lower of the two forms, unless that hole went over 4.2 Å away. Where it's over 0.1 eV the lower, those comparisons leave out the other methods' values that involve this charge, as a film's means always do. They leave out those values in every method where HSE06's hole didn't stay at the defect, and r²SCAN's lies over 0.2 eV above one that spread or went elsewhere. A formation energy has the Fermi level at the same method's conduction edge, counts O from ½O₂ at rest, and has Kumagai and Oba's correction for a charge's images. A level (q/q′) is the Fermi level at which those charges' lowest forms tie. Unless they say otherwise, levels are counted from the same method's conduction edge in the perfect cell, with its atoms at rest, so a positive one is in the band. The valence edge is that cell's highest filled level, and a level under it means that the holes would rather be in the band. Two charges' forms may lie at different places, and what is calculated from both then includes the energy of that move. A site that has no such form, as one that traps nothing, has no value. Two sites that lead to one form count once. Each quantity is over the sites that have it in all the methods shown, if there are at least four, and a method that lacks over a fifth of its sites isn't shown. Any groups are by the metals about the defect's anion, or for a level or a filling about the O that was taken out.", "film's_making": "The film is modelled by 8 cubic, periodic and stoichiometric cells of 168 atoms, with no surface and no hydrogen of their own. A learned potential cooled each from a melt, at 10 K/ps from 1,900 to 700 K, in a swollen box that it then released, which left it less dense, with wider voids. r²SCAN relaxed the cells to zero pressure, though a cube keeps a shear stress of about 1 GPa, and aged them: it put a vacancy (neutral, and +2) or a proton at each O, or a hydride beside each metal atom, relaxed, undid that and relaxed again, and kept any form that was over 0.04 eV lower with no O–O or metal–metal bond. A wider search can still find lower ones. A sputtered or ALD film isn't made so, and its structure may differ.", "known_errors": {"levels": "At 30 sites of ten such defects in three compositions, r²SCAN's search was repeated with up to twice the starts and other random shakes. Of their 55 forms, 51 kept their energy within 0.05 eV. The other four differed by 0.3 to 0.5 eV (20 to 35% of r²SCAN's mean gap), two each way, so a search can miss a lower form. In cells four times as large, relaxed again in r²SCAN at the lower cutoff and with no new search, 55 formation energies moved by 0.13 eV, and 39 levels by 0.12 (root mean squares; both about 9% of that gap). Those of charged added O, of two holes and of two trapped electrons moved by up to 0.5. At the same structures, 16 r²SCAN levels differed in VASP by 0.04 eV, and 47 formation energies by 0.08 (root mean squares; 3 and 6% of that gap). From each method's conduction edge, 27 two-electron levels of added O, and of N, F or Cl in an O's place, lay on average 0.60 eV higher in r²SCAN than in the RPA with G₀W₀'s edge, and 0.42 higher in HSE06 (20 and 14% of G₀W₀'s gap). DD-PBE0's and HISS's differed from the RPA's by 2 and 4% of it (root mean squares)."}, "lab_check": {"levels": "No energy or level of this defect in an amorphous film was compared with a measurement, so those and their trends with composition are unchecked. We found no sound measured energy of a peroxide of In, Ga or Zn. In crystals, the enthalpies of making Li₂O₂, SrO₂ and BaO₂ from their metals' oxides and O₂ were compared with measured ones, at 298 K and with r²SCAN's harmonic modes. HSE06's were too high by 0.29 eV for each added O (a root mean square; 49% of their size), which misses our bar of 0.2 eV, DD-PBE0's by 49%, HISS's by 41% and r²SCAN's by 27%. HSE06's changes between metals were off by 17% of the measured changes, within our bar of 50%. HSE06's gap of amorphous InGaZnO₄ is 21% under measured ones, and DD-PBE0's and HISS's are 8 to 9% over."}, "density_g/cm³": 4.75, "sites": "16 in 8 cells, each an O that was chosen at random, apart from its cell's others", "of_which_had_their_hops_searched,_and_so_could_settle_lower": 16, "mean_gap_eV": {"r²SCAN": 1.49, "HSE06": 2.61, "DD-PBE0": 4.15, "HISS": 3.47, "HSE06, relaxed": 2.66}, "sites_with_a_form_from_r²SCAN's_search,_by_charge": {"0": 16, "−1": 16, "−2": 16}, "sites_with_both_even_charges,_by_the_stablest_at_the_conduction_edge": {"r²SCAN": {"−2": 16}, "HSE06": {"−2": 16}, "DD-PBE0": {"−2": 16}, "HISS": {"−2": 16}, "HSE06, relaxed": {"−2": 14}}, "the level (0/−2) from the conduction edge, in eV": {"sites": 14, "mean": {"r²SCAN": -1.02, "HSE06": -1.16, "DD-PBE0": -1.75, "HISS": -1.48, "HSE06, relaxed": -1.18}, "standard_deviation": {"r²SCAN": 0.17, "HSE06": 0.19, "DD-PBE0": 0.19, "HISS": 0.22, "HSE06, relaxed": 0.19}, "least": {"r²SCAN": -1.39, "HSE06": -1.61, "DD-PBE0": -2.25, "HISS": -2.05, "HSE06, relaxed": -1.64}, "most": {"r²SCAN": -0.83, "HSE06": -0.93, "DD-PBE0": -1.52, "HISS": -1.18, "HSE06, relaxed": -0.96}}, "the level (0/−1) from the conduction edge, in eV": {"sites": 14, "mean": {"HSE06, relaxed": -0.81}, "standard_deviation": {"HSE06, relaxed": 0.28}, "least": {"HSE06, relaxed": -1.46}, "most": {"HSE06, relaxed": -0.5}}, "the level (0/−2) over the valence edge, in eV": {"sites": 14, "mean": {"r²SCAN": 0.45, "HSE06": 1.44, "DD-PBE0": 2.38, "HISS": 1.98, "HSE06, relaxed": 1.46}, "standard_deviation": {"r²SCAN": 0.23, "HSE06": 0.23, "DD-PBE0": 0.23, "HISS": 0.27, "HSE06, relaxed": 0.22}, "least": {"r²SCAN": 0.08, "HSE06": 1.08, "DD-PBE0": 1.98, "HISS": 1.5, "HSE06, relaxed": 1.12}, "most": {"HSE06": 1.72, "DD-PBE0": 2.67, "HISS": 2.3, "HSE06, relaxed": 1.75}}, "the level (0/−1) over the valence edge, in eV": {"sites": 14, "mean": {"HSE06, relaxed": 1.86}, "standard_deviation": {"HSE06, relaxed": 0.31}, "least": {"HSE06, relaxed": 1.3}, "most": {"HSE06, relaxed": 2.32}}, "the formation energy at charge 0, in eV": {"sites": 15, "mean": {"r²SCAN": 0.72, "HSE06": 0.86, "DD-PBE0": 0.83, "HISS": 0.78, "HSE06, relaxed": 0.85}, "standard_deviation": {"r²SCAN": 0.2, "HSE06": 0.21, "DD-PBE0": 0.22, "HISS": 0.22, "HSE06, relaxed": 0.21}, "least": {"r²SCAN": 0.35, "HSE06": 0.46, "DD-PBE0": 0.45, "HISS": 0.39, "HSE06, relaxed": 0.46}, "most": {"r²SCAN": 1.06, "HSE06": 1.27, "DD-PBE0": 1.27, "HISS": 1.23, "HSE06, relaxed": 1.25}}, "the formation energy at charge −1, in eV": {"sites": 15, "mean": {"HSE06, relaxed": 0.04}, "standard_deviation": {"HSE06, relaxed": 0.25}, "least": {"HSE06, relaxed": -0.44}, "most": {"HSE06, relaxed": 0.44}}, "the formation energy at charge −2, in eV": {"sites": 15, "mean": {"r²SCAN": -1.28, "HSE06": -1.42, "DD-PBE0": -2.64, "HISS": -2.13, "HSE06, relaxed": -1.49}, "standard_deviation": {"r²SCAN": 0.32, "HSE06": 0.35, "DD-PBE0": 0.36, "HISS": 0.39, "HSE06, relaxed": 0.35}, "least": {"r²SCAN": -1.76, "HSE06": -2.1, "DD-PBE0": -3.38, "HISS": -3.02, "HSE06, relaxed": -2.16}, "most": {"r²SCAN": -0.83, "HSE06": -0.96, "DD-PBE0": -2.19, "HISS": -1.62, "HSE06, relaxed": -1.03}}, "the level (−1/−2) from the conduction edge, in eV": {"sites": 14, "mean": {"HSE06, relaxed": -1.51}, "standard_deviation": {"HSE06, relaxed": 0.21}, "least": {"HSE06, relaxed": -1.85}, "most": {"HSE06, relaxed": -1.25}}, "the level (−1/−2) over the valence edge, in eV": {"sites": 14, "mean": {"HSE06, relaxed": 1.16}, "standard_deviation": {"HSE06, relaxed": 0.22}, "least": {"HSE06, relaxed": 0.78}, "most": {"HSE06, relaxed": 1.51}}, "the correlation energy U, which is the second electron's level less the first's, in eV": {"sites": 13, "mean": {"HSE06, relaxed": -0.69}, "standard_deviation": {"HSE06, relaxed": 0.29}, "least": {"HSE06, relaxed": -1.09}, "most": {"HSE06, relaxed": -0.21}}}